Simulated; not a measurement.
{"formula": "Fe2TiO4", "space_group": "P2_1", "property": "Bader charges", "method": {"name": "r²SCAN+U (U = 2.5 eV on Fe and 1.4 eV on Ti), with Bader's analysis of the density", "program": "our DFT code", "known_error": "In our tests on over 100 crystals, our DFT code's and VASP's mean charges of an element differed by 0.01 e in the median, and by about 0.3 e at most, in perchlorates, where our DFT code's match a calculation with all the electrons."}, "notes": ["Sites are numbered by element in the order of the structure's list, and are given only where an element's atoms differ by 0.05 e or more.", "A Bader charge is not an oxidation state: in a salt it's usually smaller, and in an alloy it also counts how the atoms share the space.", "Our own script averages the atoms' charges, and gives any maximum of the density on a bond between two like atoms of a non-metal or metalloid to those atoms.", "The remaining notes are on the crystal's structure and ground state.", "In our tests on oxides, the gap in r²SCAN with a U missed measured ones by 0.5 eV on average, and was about as often too wide as too narrow.", "r²SCAN+U can choose the wrong magnetic order, or give one to a crystal that really has none.", "With a U, an order of the d orbitals can distort a crystal far more than it really does."], "caution": "The crystal's structure or ground state is in some doubt; see the notes after the results.", "values": {"mean_charges_e": {"Fe": 1.45, "Ti": 2.37, "O": -1.31}, "charges_of_unlike_sites_e": {"O1": -1.32, "O2": -1.28, "O3": -1.36, "O4": -1.3}, "mean_basin_volumes_Å3": {"Fe": 9.9, "Ti": 6.9, "O": 12.0}}, "structure": {"cell": {"a": 2.986, "b": 9.948, "c": 5.068, "beta": 95.42}, "sites": [["Fe", "2a", 0.0209, 0, 0.2829], ["Fe", "2a", 0.2085, 0.3571, 0.2221], ["Ti", "2a", 0.4225, 0.6977, 0.2362], ["O", "2a", 0.0413, 0.2822, 0.5549], ["O", "2a", 0.1122, 0.1555, 0.0003], ["O", "2a", 0.3782, 0.8856, 0.0462], ["O", "2a", 0.4139, 0.5412, 0.4429]], "relaxed_in": "r²SCAN+U (U = 2.5 eV on Fe and 1.4 eV on Ti)", "starting_structure": "a calculated one from the Materials Project"}, "ground_state": {"method": "r²SCAN+U", "program": "our DFT code", "energy_above_hull_meV_per_atom": 45, "magnetic_order": "antiferromagnetic"}, "notes_on_the_results": {"notes": ["The remaining notes are on the crystal's structure and ground state.", "The crystal's relaxation began in space group Cmc2_1 with 14 atoms in the primitive cell, and didn't keep that symmetry.", "Another structure of this formula, one built by analogy with a form of Mn₂TiO₄, in space group P4_3, lies 40 meV per atom below the crystal.", "Another structure of this formula, in space group C2/m, lies 34 meV per atom below the crystal.", "The lowest calculated mixture of competing phases rests on the fitted energy of Fe, with which that metal's compounds are usually off by 0.1 eV for each of its atoms, and seldom by over 0.3. Alloys and other metal-rich compounds of Fe are left out in r²SCAN+U, and one of them might lower the mixture.", "Against the structure on which the magnetic orders were first compared, the lowest one's relaxation strains the crystal by up to 11.0% and shifts atoms by up to 0.46 Å."]}, "run_times": {"this_property": ["Our DFT code, r²SCAN+U single point with Bader charges (28 atoms, 160 k-points, spin-polarised): 3.6 min on 16 vCPUs (Intel Xeon)."]}}